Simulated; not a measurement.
{"series": "Responses to fields and strains: ZrO2 with n Si on cation sites and n Ce on cation sites, in a cell of 32 formula units, stress-free", "what_changes": "the number n", "about": "These values are gathered from the members' own records, and the series may have further members that aren't given here. A pair of members is compared in the methods that have both. The methods disagree on it if two put it in opposite orders, each by more than any stated margin, and it's otherwise too close to tell if one is within that margin. Signs are counted likewise. A percentage is null where the mean size is within the margin. Agreement between methods doesn't show that they're right.", "quantities": [{"quantity": "the polar phase's mean static permittivity", "methods_and_checks": ["DFT, for one domain at 0 K, from structures that the learned potential PET-MAD proposed. Each functional has its own relaxations. Against measurements, the static permittivity of stress-free cells in r²SCAN+rVV10 had errors of −31 to +145% (8 values) in HfO2 and its alloys and −11 to +27% (6 values) in ZrO2 and its alloys."], "members": [{"member": "n = 0 (Zr32O64)", "r²SCAN+rVV10": 25.0, "r²SCAN": 25.8, "PBEsol": 26.4, "LDA": 24.5, "HSE06": 24.8}, {"member": "n = 1 (Zr30SiCeO64)", "r²SCAN+rVV10": 28.4, "r²SCAN": 27.7, "PBEsol": 27.9, "LDA": 26.0, "HSE06": 26.5}, {"member": "n = 2 (Zr28Si2Ce2O64)", "r²SCAN+rVV10": 27.9, "PBEsol": 29.8, "LDA": 26.6}], "agreement": {"margin": 0.3, "all methods": {"on_each_member's_sign": {"agree": 3, "disagree": 0}, "on_each_pair's_order": {"agree": 2, "disagree": 1}}, "PBEsol against r²SCAN+rVV10": {"on_each_member's_sign": {"agree": 3, "disagree": 0}, "on_each_pair's_order": {"agree": 2, "disagree": 1}, "mean_difference": 0.933, "mean_absolute_difference_as_percent_of_the_mean_size": 4.7, "mean_absolute_difference_in_changes_between_members_as_percent_of_their_mean_size": 70.6}, "LDA against r²SCAN+rVV10": {"on_each_member's_sign": {"agree": 3, "disagree": 0}, "on_each_pair's_order": {"agree": 2, "disagree": 1}, "mean_difference": -1.4, "mean_absolute_difference_as_percent_of_the_mean_size": 5.2, "mean_absolute_difference_in_changes_between_members_as_percent_of_their_mean_size": 55.9}, "r²SCAN against r²SCAN+rVV10": {"on_each_member's_sign": {"agree": 2, "disagree": 0}, "on_each_pair's_order": {"agree": 1, "disagree": 0}, "mean_difference": 0.05, "mean_absolute_difference_as_percent_of_the_mean_size": 2.8, "mean_absolute_difference_in_changes_between_members_as_percent_of_their_mean_size": 44.1}, "HSE06 against r²SCAN+rVV10": {"on_each_member's_sign": {"agree": 2, "disagree": 0}, "on_each_pair's_order": {"agree": 1, "disagree": 0}, "mean_difference": -1.05, "mean_absolute_difference_as_percent_of_the_mean_size": 3.9, "mean_absolute_difference_in_changes_between_members_as_percent_of_their_mean_size": 50.0}}}, {"quantity": "the polar phase's e33, in C/m²", "methods_and_checks": ["DFT, for one domain at 0 K, from structures that the learned potential PET-MAD proposed. Each functional has its own relaxations. Signs are for an axis along the polarisation, as counted from the fluorite structure. This quantity wasn't checked against measurements in HfO2 or ZrO2."], "members": [{"member": "n = 0 (Zr32O64)", "r²SCAN+rVV10": -1.66, "r²SCAN": -1.48, "PBEsol": -1.56, "LDA": -1.78, "HSE06": -1.41}, {"member": "n = 1 (Zr30SiCeO64)", "r²SCAN+rVV10": -1.88, "r²SCAN": -1.74, "PBEsol": -1.72, "LDA": -1.96, "HSE06": -1.62}, {"member": "n = 2 (Zr28Si2Ce2O64)", "r²SCAN+rVV10": -2.09, "PBEsol": -1.75, "LDA": -2.06}], "agreement": {"margin": 0.015, "all methods": {"on_each_member's_sign": {"agree": 3, "disagree": 0}, "on_each_pair's_order": {"agree": 3, "disagree": 0}}, "PBEsol against r²SCAN+rVV10": {"on_each_member's_sign": {"agree": 3, "disagree": 0}, "on_each_pair's_order": {"agree": 3, "disagree": 0}, "mean_difference": 0.2, "mean_absolute_difference_as_percent_of_the_mean_size": 10.7, "mean_absolute_difference_in_changes_between_members_as_percent_of_their_mean_size": 55.8}, "LDA against r²SCAN+rVV10": {"on_each_member's_sign": {"agree": 3, "disagree": 0}, "on_each_pair's_order": {"agree": 3, "disagree": 0}, "mean_difference": -0.0567, "mean_absolute_difference_as_percent_of_the_mean_size": 4.1, "mean_absolute_difference_in_changes_between_members_as_percent_of_their_mean_size": 34.9}, "r²SCAN against r²SCAN+rVV10": {"on_each_member's_sign": {"agree": 2, "disagree": 0}, "on_each_pair's_order": {"agree": 1, "disagree": 0}, "mean_difference": 0.16, "mean_absolute_difference_as_percent_of_the_mean_size": 9.0, "mean_absolute_difference_in_changes_between_members_as_percent_of_their_mean_size": 18.2}, "HSE06 against r²SCAN+rVV10": {"on_each_member's_sign": {"agree": 2, "disagree": 0}, "on_each_pair's_order": {"agree": 1, "disagree": 0}, "mean_difference": 0.255, "mean_absolute_difference_as_percent_of_the_mean_size": 14.4, "mean_absolute_difference_in_changes_between_members_as_percent_of_their_mean_size": 4.5}}}, {"quantity": "the polar phase's d33 with its plane clamped, in pm/V", "methods_and_checks": ["DFT, for one domain at 0 K, from structures that the learned potential PET-MAD proposed. Each functional has its own relaxations. Signs are for an axis along the polarisation, as counted from the fluorite structure. This quantity wasn't checked against measurements in HfO2 or ZrO2."], "members": [{"member": "n = 0 (Zr32O64)", "r²SCAN+rVV10": -4.43, "r²SCAN": -3.9, "PBEsol": -4.29, "LDA": -4.76, "HSE06": -3.56}, {"member": "n = 1 (Zr30SiCeO64)", "note": "Its own record lists a doubt. The polar phase's softest strain has a modulus of 42 GPa in r²SCAN+rVV10, 61 GPa in r²SCAN, 68 GPa in PBEsol, 79 GPa in LDA and 59 GPa in HSE06, so the constants d that involve it are uncertain.", "r²SCAN+rVV10": -5.27, "r²SCAN": -4.74, "PBEsol": -4.78, "LDA": -5.26, "HSE06": -4.24}, {"member": "n = 2 (Zr28Si2Ce2O64)", "r²SCAN+rVV10": -6.48, "PBEsol": -5.36, "LDA": -6.14}], "agreement": {"margin": 0.05, "all methods": {"on_each_member's_sign": {"agree": 3, "disagree": 0}, "on_each_pair's_order": {"agree": 3, "disagree": 0}}, "PBEsol against r²SCAN+rVV10": {"on_each_member's_sign": {"agree": 3, "disagree": 0}, "on_each_pair's_order": {"agree": 3, "disagree": 0}, "mean_difference": 0.583, "mean_absolute_difference_as_percent_of_the_mean_size": 10.8, "mean_absolute_difference_in_changes_between_members_as_percent_of_their_mean_size": 47.8}, "LDA against r²SCAN+rVV10": {"on_each_member's_sign": {"agree": 3, "disagree": 0}, "on_each_pair's_order": {"agree": 3, "disagree": 0}, "mean_difference": 0.00667, "mean_absolute_difference_as_percent_of_the_mean_size": 4.2, "mean_absolute_difference_in_changes_between_members_as_percent_of_their_mean_size": 32.7}, "r²SCAN against r²SCAN+rVV10": {"on_each_member's_sign": {"agree": 2, "disagree": 0}, "on_each_pair's_order": {"agree": 1, "disagree": 0}, "mean_difference": 0.53, "mean_absolute_difference_as_percent_of_the_mean_size": 10.9, "mean_absolute_difference_in_changes_between_members_as_percent_of_their_mean_size": 0.0}, "HSE06 against r²SCAN+rVV10": {"on_each_member's_sign": {"agree": 2, "disagree": 0}, "on_each_pair's_order": {"agree": 1, "disagree": 0}, "mean_difference": 0.95, "mean_absolute_difference_as_percent_of_the_mean_size": 19.6, "mean_absolute_difference_in_changes_between_members_as_percent_of_their_mean_size": 19.0}}}, {"quantity": "the tetragonal phase's mean static permittivity", "methods_and_checks": ["DFT, for one domain at 0 K, from structures that the learned potential PET-MAD proposed. Each functional has its own relaxations. Against measurements, the static permittivity of stress-free cells in r²SCAN+rVV10 had errors of −31 to +145% (8 values) in HfO2 and its alloys and −11 to +27% (6 values) in ZrO2 and its alloys."], "members": [{"member": "n = 0 (Zr32O64)", "r²SCAN+rVV10": 48.7, "r²SCAN": 56.8, "PBEsol": 51.5, "HSE06": 52.3}, {"member": "n = 1 (Zr30SiCeO64)", "r²SCAN+rVV10": 41.3, "r²SCAN": 48.1, "PBEsol": 42.8, "LDA": 33.0, "HSE06": 45.5}, {"member": "n = 2 (Zr28Si2Ce2O64)", "note": "In r²SCAN+rVV10, r²SCAN and HSE06 the tetragonal cell has distorted with the cell's own period, and only 54 to 75% of the Hf and Zr that could have eight bonds keep them. That can halve its permittivity. The other methods are in a less distorted form. In r²SCAN+rVV10 the tetragonal cell would deform if it were wholly free, so its permittivity is only that of a held cell. The other methods weren't tested for that.", "PBEsol": 34.5, "LDA": 31.4, "HSE06": 36.5}]}, {"quantity": "the monoclinic phase's mean static permittivity", "methods_and_checks": ["DFT, for one domain at 0 K, from structures that the learned potential PET-MAD proposed. Each functional has its own relaxations. Against measurements, the static permittivity of stress-free cells in r²SCAN+rVV10 had errors of −31 to +145% (8 values) in HfO2 and its alloys and −11 to +27% (6 values) in ZrO2 and its alloys."], "members": [{"member": "n = 0 (Zr32O64)", "r²SCAN+rVV10": 19.8, "r²SCAN": 20.1, "PBEsol": 20.6, "LDA": 19.5, "HSE06": 19.2}, {"member": "n = 1 (Zr30SiCeO64)", "r²SCAN+rVV10": 19.5, "r²SCAN": 19.9, "PBEsol": 20.4, "LDA": 19.3, "HSE06": 19.2}, {"member": "n = 2 (Zr28Si2Ce2O64)", "note": "In every method the monoclinic cell lies 28 to 35% of the way from the pure phase to the tetragonal phase, so its permittivity can be far from an undistorted one's.", "r²SCAN+rVV10": 20.1, "r²SCAN": 20.3, "PBEsol": 20.5, "LDA": 19.6, "HSE06": 19.5}], "agreement": {"margin": 0.2, "all methods": {"on_each_member's_sign": {"agree": 3, "disagree": 0}, "on_each_pair's_order": {"agree": 0, "disagree": 0, "too_close_to_tell": 3}}, "r²SCAN against r²SCAN+rVV10": {"on_each_member's_sign": {"agree": 3, "disagree": 0}, "on_each_pair's_order": {"agree": 1, "disagree": 0, "too_close_to_tell": 2}, "mean_difference": 0.3, "mean_absolute_difference_as_percent_of_the_mean_size": 1.5, "mean_absolute_difference_in_changes_between_members_as_percent_of_their_mean_size": 33.3}, "PBEsol against r²SCAN+rVV10": {"on_each_member's_sign": {"agree": 3, "disagree": 0}, "on_each_pair's_order": {"agree": 0, "disagree": 0, "too_close_to_tell": 3}, "mean_difference": 0.7, "mean_absolute_difference_as_percent_of_the_mean_size": 3.5, "mean_absolute_difference_in_changes_between_members_as_percent_of_their_mean_size": 83.3}, "LDA against r²SCAN+rVV10": {"on_each_member's_sign": {"agree": 3, "disagree": 0}, "on_each_pair's_order": {"agree": 1, "disagree": 0, "too_close_to_tell": 2}, "mean_difference": -0.333, "mean_absolute_difference_as_percent_of_the_mean_size": 1.7, "mean_absolute_difference_in_changes_between_members_as_percent_of_their_mean_size": 50.0}, "HSE06 against r²SCAN+rVV10": {"on_each_member's_sign": {"agree": 3, "disagree": 0}, "on_each_pair's_order": {"agree": 2, "disagree": 0, "too_close_to_tell": 1}, "mean_difference": -0.5, "mean_absolute_difference_as_percent_of_the_mean_size": 2.5, "mean_absolute_difference_in_changes_between_members_as_percent_of_their_mean_size": 50.0}}}]}